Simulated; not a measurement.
{"material": "amorphous C₆₃Si₁₈N₁₄H₅ at 2.781 g/cm³", "family": "covalent amorphous films", "design": {"base": "C", "second": "H", "second_percent": 5, "third": "Si", "third_percent": 18, "fourth": "N", "fourth_percent": 14, "packing": 91}, "nominal_atomic_percent": {"C": 63.0, "H": 5.0, "N": 14.0, "Si": 18.0}, "method": "One cell of this glass, which learned potentials quenched from the melt and DFT then relaxed. One cell's values scatter about the glass's. Springs hindered gas molecules from forming while it was hot, and where there is Si they also hinder any O from bonding to C or H. The density is an input. So fast a quench leaves far more dangling bonds than a real film has, and the composition may really crystallise or unmix. VASP then calculated the cells in r²SCAN+rVV10 at one k-point, without spin. A cell counts as relaxed if no force is over 0.15 eV/Å. A learned potential proposes how the ions follow a strain or a field, and directions in which it slides are pinned. That can leave one cell's modulus a fifth too high. The moduli are Voigt's averages, an upper bound. Neighbours are counted within 0.4 Å of the sum of their covalent radii but not across four-membered rings, and their means are over the atoms other than hydrogen. The mean bond length averages each kind of bond's median, and leaves out bonds to hydrogen. The formation energy is from the elements' crystals and molecules, whose runs had their own cutoff and k-meshes, with no correction. The electrons' responses are plain r²SCAN's. The spectrum is of independent electrons on a finer mesh, with the empty bands raised by HSE06's shift. The index is at 633 nm, from ε∞ in a finite field, with that spectrum's dispersion. A defect's absorption can pull a cell's index below √ε∞.", "check_against_measurements": {"summary": "Against measurements on deposited films, at their measured densities, this method's mean error, and its root-mean-square error in a change, were: Young's modulus 15% high and 31% (9 cases, and 4 with no value); index 31% high and 76% (10 cases, and 7 with no value); dielectric constant κ 4% low and 23% (13 cases, and 1 with no value). Over amorphous materials of all sorts, they were 1% high and 2% for 50 bond lengths, and 1% high and 13% for 53 coordination numbers. The index did no better than predicting no change. No formation energy or thermal conductivity was compared.", "properties": {"Young's modulus": {"bar": "missed, with an error in a change of 31%, against a bar of 22% and 143% for predicting no change", "least_change_taken_as_resolved": "37%"}, "dielectric constant κ": {"bar": "missed, with an error in a change of 23%, against a bar of 15% and 40% for predicting no change", "least_change_taken_as_resolved": "27%"}, "mean bond length": {"bar": "missed, with an error in a change of 2.7% among films, against a bar of 2% and 22% for predicting no change", "least_change_taken_as_resolved": "4%"}, "mean coordination number": {"bar": "missed, with an error in a change of 13% (15% among films), against a bar of 10% and 69% for predicting no change", "least_change_taken_as_resolved": "17%"}}, "failed": {"refractive index": "an error in a change of 76%, against a bar of 3.5% and 18% for predicting no change"}}, "caution": "Some of these results are doubtful; see the notes after them.", "atoms_in_the_cell": {"C": 66, "H": 5, "N": 15, "Si": 19}, "density_g_per_cm3": 2.781, "youngs_modulus_gpa": 300.765, "mean_coordination": 3.35, "mean_bond_length_angstrom": 1.605, "formation_energy_ev_per_atom": 0.135, "pressure_gpa": 4.789, "bulk_modulus_gpa": 196.903, "shear_modulus_gpa": 120.749, "failures": [], "structure_from_the_learned_potential": {"cubic_cell_side_angstrom": 9.727, "positions_angstrom": {"C": [[3.52, 0.615, 5.158], [0.252, 9.28, 6.855], [9.723, 6.896, 6.625], [2.7, 2.954, 1.521], [2.988, 1.352, 4.186], [0.586, 5.639, 6.591], [6.464, 5.648, 3.661], [5.054, 2.063, 5.888], [0.632, 0.979, 4.994], [8.101, 4.656, 6.318], [7.369, 3.642, 0.416], [8.559, 9.454, 6.719], [1.654, 1.662, 7.294], [3.404, 1.859, 8.965], [2.591, 5.274, 0.235], [4.971, 0.68, 5.52], [4.276, 4.308, 5.168], [2.713, 6.485, 7.515], [5.871, 7.629, 4.954], [5.042, 8.183, 3.936], [7.776, 0.952, 6.776], [2.578, 9.54, 5.935], [3.816, 2.154, 0.678], [7.283, 6.48, 8.497], [2.136, 1.439, 8.715], [6.385, 0.875, 7.489], [4.102, 6.277, 7.774], [1.79, 5.375, 7.311], [5.095, 2.985, 0.837], [2.196, 7.75, 7.315], [6.397, 3.367, 7.231], [7.795, 8.323, 6.339], [9.384, 2.14, 5.204], [4.191, 2.498, 7.88], [0.456, 3.272, 5.853], [4.608, 4.932, 7.732], [4.486, 8.629, 7.339], [8.223, 2.104, 6.19], [9.588, 4.625, 5.88], [1.234, 0.975, 0.096], [4.968, 3.924, 1.986], [3.542, 4.097, 2.255], [6.329, 2.678, 0.285], [7.561, 3.337, 6.49], [4.947, 7.402, 7.907], [0.801, 7.985, 6.995], [3.675, 3.824, 7.638], [8.402, 7.091, 6.191], [3.597, 5.386, 4.892], [2.305, 4.035, 7.361], [5.541, 9.519, 6.655], [4.835, 3.124, 4.987], [1.613, 1.357, 3.8], [5.972, 4.639, 7.543], [6.219, 7.311, 8.655], [6.505, 6.323, 4.822], [7.441, 5.973, 5.946], [2.797, 4.295, 1.046], [5.54, 2.199, 7.284], [1.277, 0.572, 6.361], [8.659, 3.46, 9.542], [1.476, 2.968, 6.822], [7.115, 5.544, 7.349], [7.33, 4.907, 1.19], [6.44, 8.505, 5.944], [3.153, 8.741, 7.017]], "H": [[2.189, 8.786, 5.223], [3.699, 6.313, 5.438], [0.09, 0.078, 4.703], [3.136, 6.196, 0.393], [3.59, 1.967, 3.571]], "N": [[0.365, 8.865, 1.902], [5.611, 9.619, 0.468], [7.773, 0.04, 3.466], [1.165, 4.467, 3.307], [7.666, 7.69, 1.316], [4.941, 7.006, 1.391], [8.305, 0.629, 0.052], [5.345, 1.163, 2.84], [9.285, 4.574, 9.248], [9.462, 2.193, 2.157], [2.455, 6.834, 2.725], [3.235, 9.244, 1.881], [9.457, 6.95, 3.337], [7.242, 2.872, 3.435], [0.354, 6.571, 0.537]], "Si": [[9.532, 5.294, 3.965], [6.123, 8.011, 0.604], [5.797, 5.61, 1.976], [5.956, 0.019, 3.96], [2.674, 5.246, 3.366], [9.368, 1.884, 0.447], [8.443, 1.712, 3.481], [4.482, 0.626, 1.491], [9.641, 9.209, 9.529], [7.709, 4.465, 3.049], [0.903, 7.187, 2.067], [8.513, 8.368, 2.66], [3.9, 7.781, 2.568], [8.34, 6.218, 0.338], [6.69, 0.936, 9.358], [1.24, 2.817, 2.738], [1.009, 5.399, 9.178], [1.669, 0.278, 1.919], [5.59, 2.768, 3.309]]}}, "structure_relaxed_by_dft": {"cubic_cell_side_angstrom": 9.727, "positions_angstrom": {"C": [[3.514, 0.563, 5.11], [0.284, 9.255, 6.808], [0.025, 6.878, 6.676], [2.648, 3.023, 1.43], [2.978, 1.333, 4.16], [0.644, 5.613, 6.649], [6.449, 5.637, 3.664], [4.786, 2.085, 6.143], [0.64, 0.973, 4.943], [8.146, 4.679, 6.35], [7.399, 3.648, 0.386], [8.599, 9.441, 6.721], [1.62, 1.64, 7.247], [3.366, 1.897, 8.874], [2.551, 5.386, 0.149], [4.925, 0.72, 5.577], [4.238, 4.318, 5.125], [2.777, 6.463, 7.454], [5.909, 7.639, 4.949], [5.069, 8.222, 3.946], [7.829, 0.947, 6.782], [2.581, 9.514, 5.901], [3.776, 2.216, 0.59], [7.317, 6.494, 8.552], [2.096, 1.413, 8.648], [6.436, 0.86, 7.485], [4.164, 6.278, 7.769], [1.93, 5.363, 7.139], [5.087, 3.009, 0.809], [2.236, 7.731, 7.29], [6.475, 3.359, 7.266], [7.812, 8.309, 6.381], [9.413, 2.147, 5.191], [4.211, 2.422, 7.688], [0.47, 3.261, 5.86], [4.682, 4.935, 7.785], [4.511, 8.649, 7.354], [8.255, 2.103, 6.179], [9.614, 4.615, 5.937], [1.191, 0.914, 0.042], [4.933, 3.917, 2.002], [3.494, 4.146, 2.181], [6.332, 2.675, 0.308], [7.599, 3.339, 6.49], [4.987, 7.413, 7.922], [0.846, 7.97, 6.96], [3.75, 3.836, 7.614], [8.436, 7.083, 6.224], [3.653, 5.448, 4.846], [2.421, 4.032, 7.225], [5.553, 9.527, 6.658], [4.767, 3.131, 5.095], [1.612, 1.369, 3.764], [6.045, 4.635, 7.595], [6.246, 7.325, 8.68], [6.534, 6.331, 4.814], [7.477, 5.982, 5.94], [2.782, 4.393, 0.965], [5.664, 2.19, 7.329], [1.261, 0.551, 6.316], [8.632, 3.346, 9.483], [1.571, 2.951, 6.731], [7.196, 5.549, 7.382], [7.352, 4.902, 1.196], [6.447, 8.484, 5.976], [3.181, 8.735, 6.999]], "H": [[2.16, 8.754, 5.213], [4.039, 6.411, 5.157], [0.091, 0.081, 4.641], [3.065, 6.326, 0.312], [3.574, 1.974, 3.565]], "N": [[0.339, 8.842, 1.978], [5.541, 9.637, 0.451], [7.735, 0.089, 3.522], [1.128, 4.474, 3.31], [7.558, 7.731, 1.449], [4.874, 6.994, 1.396], [8.257, 0.511, 0.124], [5.301, 1.213, 2.826], [9.534, 4.198, 9.037], [9.434, 2.191, 2.147], [2.433, 6.862, 2.783], [3.211, 9.265, 1.877], [9.404, 6.968, 3.477], [7.212, 2.882, 3.482], [0.218, 6.384, 0.812]], "Si": [[9.499, 5.283, 4.014], [6.039, 8.034, 0.639], [5.757, 5.598, 1.969], [5.9, 0.107, 3.987], [2.642, 5.251, 3.38], [9.316, 1.8, 0.433], [8.423, 1.735, 3.483], [4.429, 0.684, 1.468], [9.569, 9.084, 9.51], [7.699, 4.45, 3.046], [0.855, 7.178, 2.215], [8.487, 8.416, 2.756], [3.879, 7.818, 2.604], [8.224, 6.378, 0.505], [6.682, 0.921, 9.373], [1.23, 2.826, 2.694], [0.86, 5.352, 9.374], [1.636, 0.274, 1.866], [5.542, 2.798, 3.395]]}}, "notes_on_the_results": {"known_limit": "A later test found that the cells of amorphous C₆₃Si₁₈N₁₄H₅ at 2.781 g/cm³ (a packing of 91) have partly unmixed. On average, C is 84% of the atoms in a cell's richer half and 37% in the other, where a random mix would give about 71% and 55%. The means over the cells may therefore depend on their size, and needn't be a uniform film's. "}, "run_times": ["melt and quenches on learned NEPs in LAMMPS, and an anneal on PET-MAD-S 1.6, 6 runs (105 to 106 atoms): 5,050 to 8,538 s each on 4 vCPUs (AMD EPYC).", "r²SCAN+rVV10 relaxation in VASP, 5 runs (105 to 106 atoms): 296 to 1,650 s each on 16 vCPUs (AMD EPYC, Intel Xeon).", "r²SCAN response to a field in VASP, 4 runs (105 to 106 atoms): 684 to 1,622 s each on 16 vCPUs (AMD EPYC, Intel Xeon).", "r²SCAN+rVV10 force constants in VASP, 3 runs (105 to 106 atoms): 450 to 606 s each on 16 vCPUs (AMD EPYC, Intel Xeon).", "r²SCAN+rVV10 elastic constants in VASP, 5 runs (105 to 106 atoms): 551 to 756 s each on 16 vCPUs (AMD EPYC, Intel Xeon).", "HSE06 levels in VASP, 4 runs (105 to 106 atoms): 67 to 118 s each on 16 vCPUs (AMD EPYC, Intel Xeon).", "r²SCAN optical spectrum in VASP, 4 runs (105 to 106 atoms): 257 to 342 s each on 16 vCPUs (AMD EPYC).", "r²SCAN+rVV10 force constants in VASP, with no result: 622 s on 16 vCPUs (AMD EPYC)."]}